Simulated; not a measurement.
{"title": "Solution and diffusion of O in amorphous Zr₄₁Si₁₁N₄₈", "host": "amorphous Zr₄₁Si₁₁N₄₈", "guest": "O", "method": "Plane-wave PAW DFT in VASP 6.6.1, as means over periodic cells of 100 to 120 atoms that learned potentials quenched. The learned potential PET-MAD-S 1.6 mapped the guest's sites and hops. r²SCAN chose among them, and relaxed the lowest site and the highest saddle. PBEsol and RPBE are single points on those structures, scaled to their own volumes of the host, and may themselves prefer others. The searches, relaxations and vibrations used 400 eV, the k-point (¼, ¼, ¼), Gaussian smearing of 0.15 eV and, for most elements, cheaper PAW files. The final single points used 500 eV, a shifted 2×2×2 mesh and smearing of 0.1 eV, extrapolated to none, with the files N_GW_new, O_GW_new, Si, Zr_sv. Atoms were moved without spin. r²SCAN's final run was repeated from starting moments for the glass alone, and for another structure if that or a rough test of its own gained over 0.01 eV. The lower counts, and the other methods have no spin. r²SCAN favours moments, so a few μB in a cell needn't mean that the real glass is magnetic. The potential's own forces on the glass alone were subtracted from it, and we added weak springs against the glass's rearrangements, which it puts too low. Sites and tops were ranked by DFT's single points, less the potential's estimate of their further relaxation, and it also chose the steps of DFT's relaxations. The highest saddle was converged on DFT's forces, has a negative curvature along its mode, and was relaxed to both sides. The energies of the other sites and tops are r²SCAN's single points at structures that the potential relaxed, and so are too high, and can lie over the converged saddle. The chain's neighbours and jumps are all the potential's, and its sample of places is spread evenly over the potential's ranking.", "lab_check": "This sort of case hasn't been checked against measurements. For H in metallic glasses, the same calculation mostly gave barriers that were too high, by 30 to 80%, and too low a D.", "known_errors": "Six cells with H, O or F were repeated in r²SCAN in four ways: on a 3×3×3 mesh, at 600 eV with more exact PAW files, relaxed on the final settings, and in a second program (our DFT code). The activation energy of diffusion moved by at most 0.08 eV or 6%, and the solution energy by at most 0.03 eV or 14% for H, and 0.11 eV or 3% for O and F. The search can err by more. A harder map, from another seed, changed neither energy in three cells with H. In six with O or F it left the solution energy alone, and changed the activation energy by −7 to +3%, or once by −13% through a fall of the glass's own. In three with Cl it moved the solution energy by −0.9 to +0.2 eV (up to 70%), and the activation energy by −8 to +39%. Relaxing four more sites in DFT gave a lower total energy in 2 of 12 cells with O or F, by 8 and 24% of the activation energy, perhaps through falls of the glass's own. No other guest had these tests. They came before a further search, with the guest in each host atom's place, which a cell names if it had it. Between the cells of one glass, the activation energy of diffusion has a standard deviation of about 15%. The solution energy's is 0.06 eV for H in alloys and 0.2 eV in nitrides and carbides (of a typical 0.4 eV), 0.2 to 0.3 eV for N, O and F (about 10%), 0.3 to 0.4 eV for B, C and Cl (35 to 50%), and 0.2, 0.45 and 0.7 eV for He, S and Ar (about 20%). Br's is 0.7 eV, as large as its typical value. A smaller difference between two hosts may be chance.", "the_host": {"cells": "3 periodic cells with no surface, chosen from four or five for a low energy and no strong Bragg peak, though so small a cell can be partly ordered or demixed. Learned potentials quenched them from the melt (NEP89, under 1 GPa, at about 100 and 500 K/ps; PET-MAD-S 1.6 at about 200 K/ps), with springs to keep hot anions from pairing. The learned PET-MAD-S 1.6 annealed each briefly and kept whichever of 430 or more local disturbances, swaps of unlike atoms among them, lowered it, and r²SCAN relaxed it to about zero stress, in our DFT code, which also gave its density and modulus. Such a glass can still settle further, and a deposited film can be more porous, less pure or crystalline.", "atoms_in_a_cell": {"N": 54, "Si": 12, "Zr": 46}, "density_g_cm3": 5.44, "rough_bulk_modulus_GPa": 140.0, "N_within_2.2_Å_of_a_Si_by_cell": [1.7, 1.1, 0.8], "caveat": "So fast a quench may leave Si with fewer N than a real film has."}, "definitions": "The guest is one added, neutral atom in a cell of fixed size. No atom is taken out, so a slow reaction with the film could end lower. Its solution energy is that of the lowest site found, over the glass and one atom's share of triplet O₂ gas, in the same method. The activation energy of permeation is that of the highest saddle on the lowest chain of hops found that repeats without end, in whichever direction is easiest, from the same zero, and can be negative. That of diffusion is the difference of the two. Both are for a dilute guest that has found the lowest site, with no pores, surfaces or other guests, and none of the three includes vibrations. A chain restores the glass once in each period, so any easier way that leaves it changed, as by trading places with its atoms, is missed. Sites at which the potential shows that the glass has had a fall of its own aren't used. Where DFT still finds that the glass's moves at the site or the saddle lower it without the guest, that energy counts from the lower glass. The guest's own damage can hide such a fall, and none is taken out of the total energies of the chain and the other places. Vibrations are the guest's own, harmonic, with the host held, and at the saddle the two highest count. All three can be real there, since the unstable mode also moves the host. A zero-point term is to be added to its energy. D can be off by several orders of magnitude, and by most when cold. It's the chain's mean squared jump times the quantum harmonic rate from the lowest site over the highest saddle, with no tunnelling, no other sites filled and no other saddles. Its mean over the cells is geometric. A partial volume comes from the rise in pressure and the host's rough bulk modulus, and so does the estimated change at a relaxed volume, which isn't included in any value. Neighbours are at most 15% farther than the nearest atom, or 28% once each distance is divided by the sum of the two covalent radii. atoms_near gives the x, y and z from the guest, in Å, of the atoms within 3.4 Å. Charges are Bader's.", "means_over_the_cells": {"solution_energy_eV": {"r²SCAN": -5.24, "PBEsol": -4.91, "RPBE": -4.48}, "activation_energy_of_permeation_eV": {"r²SCAN": -2.51, "PBEsol": -2.33, "RPBE": -1.89}, "activation_energy_of_diffusion_eV": {"r²SCAN": 2.62, "PBEsol": 2.48, "RPBE": 2.39}, "zero-point_terms_eV": {"r²SCAN": {"solution_energy": 0.04, "activation_energy_of_permeation": 0.01, "activation_energy_of_diffusion": -0.02}}, "log10_of_D_in_m²_per_s": {"25 °C": {"r²SCAN": -50.7, "PBEsol": -48.3, "RPBE": -46.9, "spread": 3.8}, "100 °C": {"r²SCAN": -41.8, "PBEsol": -39.9, "RPBE": -38.7, "spread": 3.1}, "400 °C": {"r²SCAN": -26.1, "PBEsol": -25.0, "RPBE": -24.4, "spread": 1.7}}, "log10_of_the_ideal_gas's_pressure_in_bar_that_half_fills_the_lowest_site": {"25 °C": {"r²SCAN": -167.2, "PBEsol": -155.9, "RPBE": -141.2, "spread": 26.0}, "100 °C": {"r²SCAN": -131.7, "PBEsol": -122.6, "RPBE": -110.9, "spread": 20.8}, "400 °C": {"r²SCAN": -68.8, "PBEsol": -63.8, "RPBE": -57.3, "spread": 11.5}}}, "methods_agree_on_the_sign_of": {"solution_energy": true, "activation_energy_of_permeation": true}, "methods'_spread_as_a_%_of_the_activation_energy_of_diffusion": 9, "by_cell": {"cell 1": {"search": "On the potential, 220 starts, 100 shakes of the lower sites and 337 rough paths gave sites at 141 places over 1 Å apart, and 54 saddles. No saddles were found to join 10 of the paths that were refined, which count by their highest points. In its further search for the lowest site, 1235 starts had the guest in a host atom's place, and that atom in a hole beside it.", "solution_energy_eV": {"r²SCAN": -4.93, "PBEsol": -4.68, "RPBE": -4.1}, "activation_energy_of_permeation_eV": {"r²SCAN": -2.62, "PBEsol": -2.46, "RPBE": -2.0}, "activation_energy_of_diffusion_eV": {"r²SCAN": 2.31, "PBEsol": 2.22, "RPBE": 2.1}, "r²SCAN": {"lowest_site": {"neighbours_Å": "Zr 2.13, Zr 2.16, Zr 2.18, Zr 2.24", "charge_e": -1.37, "cell's_moment_μB": {"with_the_guest": 0.0, "glass_alone": 0.0}, "wavenumbers_per_cm": "381, 440, 510", "partial_volume_Å³": 1.6, "estimated_change_at_a_relaxed_volume_eV": 0.0, "host's_largest_move_Å": "N 2.67", "without_the_guest": "the glass relaxes to another state, at +0.89 eV on the searches' settings", "atoms_near": "Zr 1.98 0.08 -0.79; Zr 0.54 0.48 2.03; Zr -0.83 1.98 -0.40; Zr -1.36 -1.12 -1.38; N 2.38 -0.20 1.28; N -2.36 0.81 -1.23; N 0.34 -0.18 -2.76; N 0.65 2.61 1.27; N -1.50 -0.30 2.56; N -0.92 -2.93 -0.30; N 1.00 2.37 -1.79; N 2.30 -1.84 -1.62"}, "highest_saddle": {"neighbours_Å": "Zr 2.04, Zr 2.06", "charge_e": -1.3, "cell's_moment_μB": {"with_the_guest": 0.0, "glass_alone": 0.0}, "wavenumbers_per_cm": "153i, 433, 503", "partial_volume_Å³": 1.9, "estimated_change_at_a_relaxed_volume_eV": 0.0, "host's_largest_move_Å": "N 0.42", "without_the_guest": "the glass relaxes back", "atoms_near": "Zr 0.71 -1.82 -0.59; Zr 1.67 0.95 0.73; Si 0.37 1.41 -1.85; N 1.90 -1.47 1.15; N 0.11 2.07 1.69; N -2.46 1.46 -0.20; Zr -1.96 1.05 1.87; Si -0.73 -0.64 -2.77; Zr -0.78 3.21 0.10"}, "total_energies_over_the_lowest_site's_on_the_searches'_settings_eV": {"an_even_sample_of_the_places": [["4 Zr", 0.93], ["1 Si, 2 Zr", 0.93], ["1 Si, 2 Zr", 1.25], ["4 Zr", 1.11], ["1 Si, 3 Zr", 2.15], ["3 Zr", 2.28], ["1 N, 3 Zr", 4.04], ["1 N, 3 Zr", 4.63], ["1 N, 3 Zr", 5.12], ["1 N, 3 Zr", 5.18]], "one_period_of_the_chain": [{"from": "1 Si, 2 Zr", "site_eV": 1.63, "jump_Å": 2.5, "through": "2 Zr", "converged_saddle_eV": 2.38}, {"from": "3 Zr", "site_eV": 1.29, "jump_Å": 0.9, "through": "3 Zr", "top_eV": 2.47}, {"from": "3 Zr", "site_eV": 2.18, "jump_Å": 1.7, "through": "2 Zr", "top_eV": 2.11}, {"from": "3 Zr", "site_eV": 1.74, "jump_Å": 1.4, "through": "1 Si, 3 Zr", "top_eV": 2.06}, {"from": "1 Si, 2 Zr", "site_eV": 1.96, "jump_Å": 2.3, "saddle": "none on the potential"}, {"from": "5 Zr", "site_eV": 0.94, "jump_Å": 0.7, "through": "4 Zr", "top_eV": 1.07}, {"from": "1 N, 5 Zr", "site_eV": 1.11, "jump_Å": 2.9, "through": "3 Zr", "top_eV": 1.36}, {"from": "4 Zr", "site_eV": 0.12, "jump_Å": 3.5, "through": "3 Zr", "rough_path's_top_eV": 1.76}, {"from": "4 Zr", "site_eV": 1.02, "jump_Å": 0.5, "through": "4 Zr", "top_eV": 1.85}, {"from": "4 Zr", "site_eV": 1.79, "jump_Å": 2.2, "through": "4 Zr", "top_eV": 2.22}, {"from": "4 Zr", "site_eV": 0.45, "jump_Å": 0.9, "saddle": "none on the potential"}, {"from": "4 Zr", "site_eV": 0.37, "jump_Å": 1.1, "through": "4 Zr", "top_eV": 1.84}, {"from": "3 Zr", "site_eV": 1.56, "jump_Å": 1.4, "through": "1 Si, 3 Zr", "rough_path's_top_eV": 1.91}, {"from": "1 Si, 4 Zr", "site_eV": 1.49, "jump_Å": 0.5, "through": "1 Si, 3 Zr", "top_eV": 1.5}, {"from": "1 Si, 3 Zr", "site_eV": 1.41, "jump_Å": 0.7, "through": "1 Si, 3 Zr", "top_eV": 1.44}, {"from": "3 Zr", "site_eV": 1.13, "jump_Å": 2.0, "saddle": "none on the potential"}, {"from": "3 Zr", "site_eV": 0.63, "jump_Å": 1.2, "through": "2 Zr", "top_eV": 0.76}, {"from": "3 Zr", "site_eV": 0.56, "jump_Å": 2.1, "through": "1 N, 4 Zr", "top_eV": 1.91}, {"from": "4 Zr", "site_eV": 1.7, "jump_Å": 1.6, "through": "3 Zr", "top_eV": 1.63}, {"from": "3 Zr", "site_eV": 1.49, "jump_Å": 2.4, "through": "1 Si, 3 Zr", "rough_path's_top_eV": 1.39}, {"from": "1 Si, 3 Zr", "site_eV": 1.3, "jump_Å": 0.6, "through": "1 Si, 3 Zr", "top_eV": 1.5}, {"from": "3 Zr", "site_eV": 1.6, "jump_Å": 3.3, "through": "2 Zr", "rough_path's_top_eV": 1.98}, {"from": "1 Si, 2 Zr", "site_eV": 1.41, "jump_Å": 3.0, "through": "2 Zr", "rough_path's_top_eV": 2.34}, {"from": "3 Zr", "site_eV": 0.61, "jump_Å": 0.4, "through": "3 Zr", "top_eV": 1.02}, {"from": "3 Zr", "site_eV": 0.99, "jump_Å": 1.9, "through": "2 Zr", "top_eV": 1.93}, {"from": "3 Zr", "site_eV": 1.63, "jump_Å": 0.5, "through": "3 Zr", "top_eV": 1.59}, {"from": "3 Zr", "site_eV": 1.29, "jump_Å": 2.5, "through": "1 Si, 3 Zr", "top_eV": 2.55}]}}}, "cell 2": {"search": "On the potential, 220 starts, 100 shakes of the lower sites and 260 rough paths gave sites at 135 places over 1 Å apart, and 40 saddles. No saddles were found to join 4 of the paths that were refined, which count by their highest points. Of its 182 minima, 1 wasn't used, as the glass there had made a move that, on the potential, also lowers it without the guest. In its further search for the lowest site, 1226 starts had the guest in a host atom's place, and that atom in a hole beside it.", "solution_energy_eV": {"r²SCAN": -5.32, "PBEsol": -4.94, "RPBE": -4.46}, "activation_energy_of_permeation_eV": {"PBEsol": -2.21, "RPBE": -1.77}, "activation_energy_of_diffusion_eV": {"r²SCAN": 2.92, "PBEsol": 2.73, "RPBE": 2.69}, "r²SCAN": {"lowest_site": {"neighbours_Å": "Si 1.71, Zr 2.24, Zr 2.27, Zr 2.29", "charge_e": -1.56, "cell's_moment_μB": {"with_the_guest": 0.0, "glass_alone": 0.0}, "wavenumbers_per_cm": "379, 402, 633", "partial_volume_Å³": 5.2, "estimated_change_at_a_relaxed_volume_eV": 0.01, "host's_largest_move_Å": "Zr 1.53", "without_the_guest": "the glass relaxes to another state, at -0.41 eV on the searches' settings", "atoms_near": "Si 0.77 -1.39 0.62; Zr -2.01 -0.81 0.57; Zr -0.35 0.19 -2.23; Zr -0.49 2.15 0.65; N -1.85 1.55 -1.01; N 2.13 -0.72 1.55; N -1.44 -1.74 -1.61; N 1.49 -2.39 -0.64; N 0.15 1.69 2.63; N -2.41 0.58 2.06"}, "highest_saddle": {"neighbours_Å": "Zr 2.01, Zr 2.04, Zr 2.14", "charge_e": -1.35, "cell's_moment_μB": {"with_the_guest": 0.87, "glass_alone": 0.0}, "wavenumbers_per_cm": "206i, 452, 640", "partial_volume_Å³": 8.8, "estimated_change_at_a_relaxed_volume_eV": -0.02, "host's_largest_move_Å": "Si 0.57", "without_the_guest": "the glass relaxes back", "atoms_near": "Zr -1.39 -1.37 -0.47; Zr 1.31 0.47 1.49; Zr -0.05 1.72 -1.27; Si 2.20 -0.78 -1.12; N -0.76 0.02 -2.49; Si -1.72 1.46 1.40; N 1.98 0.86 -1.72; N 1.33 2.61 0.38; N 0.69 -1.12 2.64; N -2.33 -1.86 1.39; Si -0.25 3.15 1.15"}, "total_energies_over_the_lowest_site's_on_the_searches'_settings_eV": {"an_even_sample_of_the_places": [["2 Si, 1 Zr", 1.35], ["3 Zr", 1.8], ["1 Si, 4 Zr", 2.14], ["4 Zr", 2.7], ["2 N, 4 Zr", 2.94], ["3 Zr", 3.88], ["1 N, 3 Zr", 4.99], ["1 N, 3 Zr", 5.43], ["1 N, 3 Zr", 5.81], ["1 N, 3 Zr", 6.59]], "one_period_of_the_chain": [{"from": "1 Si, 2 Zr", "site_eV": 1.47, "jump_Å": 2.1, "through": "3 Zr", "converged_saddle_eV": 3.32}, {"from": "1 Si, 3 Zr", "site_eV": 2.5, "jump_Å": 2.2, "through": "1 Si, 3 Zr", "top_eV": 2.93}, {"from": "1 Si, 4 Zr", "site_eV": 2.14, "jump_Å": 1.4, "through": "1 Si, 1 Zr", "top_eV": 2.62}, {"from": "1 Si, 2 Zr", "site_eV": 2.55, "jump_Å": 0.4, "through": "1 Si, 2 Zr", "top_eV": 2.64}, {"from": "2 Si, 2 Zr", "site_eV": 2.34, "jump_Å": 0.8, "through": "1 Si, 3 Zr", "top_eV": 2.66}, {"from": "1 Si, 3 Zr", "site_eV": 2.66, "jump_Å": 0.8, "through": "3 N, 1 Si, 4 Zr", "top_eV": 3.14}, {"from": "4 Zr", "site_eV": 2.37, "jump_Å": 2.4, "through": "3 Zr", "top_eV": 2.64}, {"from": "4 Zr", "site_eV": 2.33, "jump_Å": 1.1, "through": "1 N, 4 Zr", "top_eV": 2.89}, {"from": "1 N, 4 Zr", "site_eV": 2.89, "jump_Å": 1.4, "through": "1 N, 4 Zr", "top_eV": 2.95}, {"from": "1 N, 4 Zr", "site_eV": 1.25, "jump_Å": 0.1, "through": "1 N, 4 Zr", "top_eV": 1.38}, {"from": "1 N, 4 Zr", "site_eV": 1.38, "jump_Å": 2.2, "through": "1 Si, 3 Zr", "top_eV": 2.86}, {"from": "1 Si, 3 Zr", "site_eV": 2.9, "jump_Å": 2.1, "through": "2 Si, 3 Zr", "rough_path's_top_eV": 3.35}, {"from": "2 Si, 1 Zr", "site_eV": 1.35, "jump_Å": 1.8, "through": "1 Si, 1 Zr", "top_eV": 3.03}, {"from": "1 Si, 2 Zr", "site_eV": 2.42, "jump_Å": 0.2, "through": "1 Si, 2 Zr", "top_eV": 2.24}, {"from": "1 Si, 2 Zr", "site_eV": 1.47, "jump_Å": 1.8, "through": "1 Si, 2 Zr", "rough_path's_top_eV": 2.94}, {"from": "1 Si, 3 Zr", "site_eV": 2.54, "jump_Å": 0.4, "through": "1 Si, 3 Zr", "top_eV": 2.56}, {"from": "3 Zr", "site_eV": 1.8, "jump_Å": 3.2, "through": "2 Zr", "top_eV": 2.89}, {"from": "3 Zr", "site_eV": 2.14, "jump_Å": 1.7, "through": "1 Si, 3 Zr", "top_eV": 2.2}, {"from": "1 Si, 1 Zr", "site_eV": 1.82, "jump_Å": 1.2, "saddle": "none on the potential"}, {"from": "1 Si, 3 Zr", "site_eV": 1.44, "jump_Å": 0.7, "saddle": "none on the potential"}, {"from": "4 Zr", "site_eV": 1.11, "jump_Å": 2.8, "through": "1 Si, 2 Zr", "top_eV": 2.25}]}}}, "cell 3": {"search": "On the potential, 220 starts, 100 shakes of the lower sites and 353 rough paths gave sites at 145 places over 1 Å apart, and 59 saddles. No saddles were found to join 11 of the paths that were refined, which count by their highest points. In its further search for the lowest site, 1213 starts had the guest in a host atom's place, and that atom in a hole beside it.", "solution_energy_eV": {"r²SCAN": -5.48, "PBEsol": -5.11, "RPBE": -4.87}, "no_activation_energy": "DFT converged no saddle at the highest top of the lowest chain. r²SCAN's single point at the potential's structure for that top lies 2.82 eV over the lowest site, in total energy on the searches' settings.", "r²SCAN": {"lowest_site": {"neighbours_Å": "Si 1.71, Zr 2.16, Zr 2.17", "charge_e": -1.55, "cell's_moment_μB": {"with_the_guest": 0.0, "glass_alone": 0.0}, "wavenumbers_per_cm": "389, 436, 629", "partial_volume_Å³": 17.8, "estimated_change_at_a_relaxed_volume_eV": -0.08, "host's_largest_move_Å": "Si 4.18", "without_the_guest": "the glass relaxes to another state, at +0.15 eV on the searches' settings, and with only some of those moves to one at -0.07", "atoms_near": "Si 0.10 -0.91 1.44; Zr -0.78 -1.12 -1.67; Zr 2.04 0.42 -0.62; N 0.77 0.28 2.45; N 1.53 -1.35 -1.81; N -1.49 -1.41 1.86; N 0.82 -2.46 1.26; Zr -2.80 0.04 1.13; N -1.82 1.74 1.80; N -2.85 -0.89 -1.00; N 3.02 -0.72 0.61"}, "total_energies_over_the_lowest_site's_on_the_searches'_settings_eV": {"an_even_sample_of_the_places": [["1 Si, 3 Zr", 1.11], ["3 Zr", 1.91], ["1 Si, 3 Zr", 2.1], ["1 N, 4 Zr", 2.31], ["1 Si, 3 Zr", 2.81], ["1 N, 2 Zr", 4.58], ["1 N, 3 Zr", 5.02], ["1 N, 3 Zr", 5.19], ["1 N, 3 Zr", 5.49], ["1 N, 3 Zr", 5.85]]}}}}, "doubts": ["Some of these results are doubtful; see the notes after them."], "notes_on_the_results": {"doubts": ["In cell 1, at the lowest site one of the host's N atoms has moved 2.7 Å, to another place. The search can miss lower sites of that sort, and the way to this one wasn't calculated.", "In cell 2, some or all of the glass's moves at the lowest site lead, without the guest, to a state 0.37 eV lower in r²SCAN. That energy counts from the lower glass, and the values that rest on it are unsure by as much.", "In cell 2, at the lowest site one of the host's Zr atoms has moved 1.5 Å, to another place. The search can miss lower sites of that sort, and the way to this one wasn't calculated.", "In cell 3, some or all of the glass's moves at the lowest site lead, without the guest, to a state 0.05 eV lower in r²SCAN. That energy counts from the lower glass, and the values that rest on it are unsure by as much.", "In cell 3, at the lowest site one of the host's Si atoms has moved 4.2 Å, to another place. The search can miss lower sites of that sort, and the way to this one wasn't calculated.", "The mean activation energies are over only 2 of the 3 cells."]}, "run_times": ["r²SCAN relaxation of the glass alone, in VASP, 3 runs (112 atoms): 419 to 674 s each on 16 vCPUs (AMD EPYC).", "a map of the guest's sites and hops on the learned potential PET-MAD-S 1.6, 3 runs (113 atoms): 3,391 to 5,563 s each on 32 vCPUs (AMD EPYC, Intel Xeon).", "r²SCAN single points, relaxations and vibrations at the guest's sites, in VASP, 6 runs (113 atoms): 462 to 3,602 s each on 32 vCPUs (AMD EPYC, Intel Xeon).", "final r²SCAN single point without spin, in VASP, 13 runs (112 to 113 atoms): 785 to 1,458 s each on 32 vCPUs (AMD EPYC, Intel Xeon).", "final r²SCAN single point with spin, in VASP, 4 runs (112 to 113 atoms): 1,212 to 2,128 s each on 32 vCPUs (AMD EPYC, Intel Xeon).", "r²SCAN single points with and without spin, in VASP, 10 runs (112 to 113 atoms): 577 to 1,258 s each on 16 vCPUs (AMD EPYC, Intel Xeon).", "final PBEsol single point without spin, in VASP, 13 runs (112 to 113 atoms): 333 to 574 s each on 32 vCPUs (AMD EPYC, Intel Xeon).", "final RPBE single point without spin, in VASP, 13 runs (112 to 113 atoms): 382 to 695 s each on 32 vCPUs (AMD EPYC, Intel Xeon).", "r²SCAN relaxation of the glass with its guest taken out, in VASP, 21 runs (112 atoms): 607 to 2,129 s each on 16 vCPUs (AMD EPYC, Intel Xeon).", "r²SCAN single points, saddles and vibrations along the guest's chains of hops, in VASP, 3 runs (113 atoms): 5,583 to 22,211 s each on 32 vCPUs (AMD EPYC).", "the guest in the host's atoms' places, on the learned potential PET-MAD-S 1.6, 3 runs (113 atoms): 1,934 to 2,201 s each on 32 vCPUs (AMD EPYC).", "r²SCAN single points of the guest's gas or crystal, in VASP (2 atoms): 526 s on 16 vCPUs (AMD EPYC).", "PBEsol single points of the guest's gas or crystal, in VASP (2 atoms): 488 s on 16 vCPUs (AMD EPYC).", "RPBE single points of the guest's gas or crystal, in VASP (2 atoms): 416 s on 16 vCPUs (AMD EPYC)."]}